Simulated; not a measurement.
{"formula": "ZrFe4P2", "space_group": "P4_2/mnm", "property": "magnetic ground state among collinear orders", "method": {"name": "r²SCAN", "program": "dft", "known_error": "On metals of V to Ni other than oxides and halides in our tests, it told rightly whether a magnet has a net moment or is an antiferromagnet in 82 of 96, made strong magnets' net moments 14% too large on average, and gave moments to 13 of 22 that have no magnetic order. Its competing phases and elements may have used any of our builds. Put on one zero, their energies agreed within 0.13 meV per atom in nine of ten, but about one magnetic run in fifty ended in another state."}, "notes": ["The moments are spins alone, and a site's is that within a sphere whose radius is about 0.4 of its atom's shortest bond.", "Moments that are too large can reverse the polarisation's sign, as they do in iron.", "In our tests r²SCAN made most magnetic metals' net moments too large, a few by over half. A weak moment can be several times too large, and even a large one may not be real."], "caution": "Some of these results are doubtful; see the notes after them.", "values": {"magnetic_order": "ferromagnetic", "kind_of_order_is_decided_in_this_method": true, "net_moment_μB_per_formula_unit": 9.37, "magnetisation_T": 1.22, "site_moments_μB": {"Zr": -0.13, "Fe": 2.47}, "spin_polarisation_at_fermi_level_percent": -45, "list_of_orders": [{"order": "parallel spins", "energy_meV_per_magnetic_atom": 0}, {"order": "spins opposed in none of the Fe–Fe pairs at 2.49 Å, half of the bridged Fe–Fe pairs at 2.57 Å and none of the other Fe–Fe pairs at 2.58 Å", "energy_meV_per_magnetic_atom": 70}, {"order": "spins opposed in 1/4 of the Fe–Fe pairs at 2.49 Å", "energy_meV_per_magnetic_atom": 84}, {"order": "spins opposed in all of the Fe–Fe pairs at 2.49 Å", "energy_meV_per_magnetic_atom": 128}]}, "structure": {"cell": {"a": 7.029, "c": 3.637}, "sites": [["Zr", "2a", 0, 0, 0], ["Fe", "8i", 0.1598, 0.5898, 0], ["P", "4f", 0.289, 0.289, 0]], "relaxed_in": "r²SCAN", "starting_structure": "a calculated one from the Materials Project"}, "ground_state": {"method": "r²SCAN", "program": "dft", "energy_above_hull_meV_per_atom": 0}, "notes_on_the_results": {"notes": ["By their coarse meshes of k-points, the list's energies can be several meV off.", "The polarisation is averaged over about 0.1 eV, and is negative since it favours the minority spin.", "This is the lowest state found from 18 collinear starts. The list's distances and energies, per Fe, are from rougher runs with fewer k-points, on the structure relaxed from parallel spins. With the two compared states relaxed and with the full k-points, the best other state (spins opposed in all of the Fe–Fe pairs at 2.49 Å) lies 37 meV per Fe higher. The list leaves out further states, from +86 up.", "The best other state, which lay at +128 meV per Fe in the rougher runs, has relaxed into a structure that differs from the ground state's by a strain of up to 7.2% and shifts of up to 0.11 Å. A start with parallel spins that is relaxed from there reaches no clearly lower form."]}}